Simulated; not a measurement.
{"formula": "Hf4SnAsN2", "space_group": "P-6m2", "property": "electric field gradients and quadrupole couplings", "method": {"name": "r²SCAN", "program": "dft", "known_error": "In our tests on 74 crystals, 83 quadrupole couplings of various elements lay typically 10% from the measured ones, and within 25% four times in five, though small ones can be far off."}, "notes": ["The gradients are for atoms at rest. Vzz is the tensor's principal value of largest size. A coupling is the size of eQVzz/h, for the isotope's tabulated quadrupole moment Q (Stone, IAEA, INDC(NDS)-0833, 2021). A site's number counts its element's sites in the structure's order.", "Spin–orbit coupling is left out, which can move the gradients at and beside Hf and Sn. In our tests it moved some heavy elements' by next to nothing, and Bi's in Bi₂Se₃ by over half."], "caution": "Some of these results are doubtful; see the notes after them.", "structure": {"cell": {"a": 3.347, "c": 13.174}, "sites": [["Hf", "2g", 0, 0, 0.3584], ["Hf", "2h", "1/3", "2/3", 0.1758], ["Sn", "1a", 0, 0, 0], ["As", "1d", "1/3", "2/3", 0.5], ["N", "2i", "2/3", "1/3", 0.2669]], "relaxed_in": "r²SCAN", "starting_structure": "a calculated one from the Open Quantum Materials Database"}, "values": {"sites": {"Hf1": {"Vzz_1e21_V_per_m2": -0.66, "asymmetry": 0.0, "isotope": "177Hf", "quadrupole_coupling_size_MHz": 53.8, "highest_NQR_line_MHz": 11.5}, "Hf2": {"Vzz_1e21_V_per_m2": 5.57, "asymmetry": 0.0, "isotope": "177Hf", "quadrupole_coupling_size_MHz": 454, "highest_NQR_line_MHz": 97.3}, "Sn": {"Vzz_1e21_V_per_m2": -22.7, "asymmetry": 0.0}, "As": {"Vzz_1e21_V_per_m2": 1.55, "asymmetry": 0.0, "Vzz_axis": "along c", "isotope": "75As", "quadrupole_coupling_size_MHz": 11.6, "highest_NQR_line_MHz": 5.82}, "N": {"Vzz_1e21_V_per_m2": -0.4, "asymmetry": 0.0, "isotope": "14N", "quadrupole_coupling_size_MHz": 0.198, "highest_NQR_line_MHz": 0.149}}}, "ground_state": {"method": "r²SCAN", "program": "dft", "energy_above_hull_meV_per_atom": 118, "magnetic_order": "none"}, "notes_on_the_results": {"notes": ["By Löwdin's projections, As's p orbital along the axis of Vzz holds 1.30 electrons, and the two across it 1.26 each on average. These counts move charge from anions to cations, so they compare only between sites with like neighbours, and to about 0.03 electron. In our tests an imbalance of under 0.2 electron followed the gradient poorly.", "At Hf1, Hf2, Sn and N, a coarser mesh of k-points may change the gradient by up to a quarter, or by 0.04 × 10²¹ V/m² where it is small."]}, "run_times": {"this_property": ["r²SCAN single point with electric field gradients (8 atoms, 4,032 k-points): 66 s on 16 vCPUs (Intel Xeon).", "r²SCAN single point with electric field gradients (8 atoms, 1,805 k-points): 84 s on 4 vCPUs (Intel Xeon).", "r²SCAN single point (8 atoms, 900 k-points): 79 s on 4 vCPUs (Intel Xeon).", "Together these used 28 vCPU-minutes."]}}